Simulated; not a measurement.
{"formula": "Rb2BaUSe4", "space_group": "P2/m", "property": "magnetic ground state among collinear orders", "method": {"name": "r²SCAN+rVV10", "program": "dft", "known_error": "On compounds of Ce, Yb and the actinides in our tests, it told rightly whether a magnet has a net moment or is an antiferromagnet in 29 of 41, and gave moments to 30 of 43 that have no magnetic order. Its competing phases and elements may have used any of our builds. Put on one zero, their energies agreed within 0.13 meV per atom in nine of ten, but about one magnetic run in fifty ended in another state."}, "notes": ["The moments are spins alone, and a site's is that within a sphere whose radius is about 0.4 of its atom's shortest bond.", "A label such as Se1 counts that element's sites, in the structure's order.", "The values with spin–orbit coupling rest on a further run, with no atom moved and the spins started along c. All the others leave it out. A small change in an actinide's spin doesn't show that the coupling matters little.", "A partly filled 5f shell has several states in r²SCAN, and a calculation can end in one that is up to 0.1 eV per atom above the lowest, with another gap and another ranking of the magnetic orders.", "The moments on uranium are the spins alone, without the orbital moment, which opposes the spin and is usually as large or larger. The real moments on uranium, and their order, may be quite different, or they may vanish.", "r²SCAN puts the filled 5f levels of uranium too high and the empty ones too low, so the real gap may be much wider than r²SCAN's."], "caution": "Some of these results are doubtful; see the notes after them.", "structure": {"cell": {"a": 7.884, "b": 4.452, "c": 8.247, "beta": 108}, "sites": [["Rb", "1a", 0, 0, 0], ["Rb", "1e", 0.5, 0.5, 0], ["Ba", "1f", 0, 0.5, 0.5], ["U", "1g", 0.5, 0, 0.5], ["Se", "2m", 0.2759, 0, 0.706], ["Se", "2n", 0.2926, 0.5, 0.3002]], "relaxed_in": "r²SCAN+rVV10", "starting_structure": "a calculated one from the Alexandria database"}, "values": {"magnetic_order": "ferromagnetic", "kind_of_order_is_decided_in_this_method": false, "net_moment_μB_per_formula_unit": 2.0, "magnetisation_T": 0.085, "site_moments_μB": {"U": 2.02, "Se1": -0.05, "Se2": -0.04}, "with_spin_orbit": {"sizes_of_spin_moments_μB": {"U": 1.89}, "net_spin_moment_μB_per_formula_unit": 1.91}, "without_it_on_the_same_k_points": {"sizes_of_spin_moments_μB": {"U": 2.02}, "net_spin_moment_μB_per_formula_unit": 2.0}, "list_of_orders": [{"order": "spins opposed in none of the U–U pairs at 4.45 Å, none at 7.88 Å and all at 8.25 Å", "energy_meV_per_magnetic_atom": -0.1}, {"order": "spins opposed in none of the U–U pairs at 4.45 Å, none at 7.88 Å and half at 8.25 Å", "energy_meV_per_magnetic_atom": -0.1}, {"order": "spins opposed in none of the U–U pairs at 4.45 Å, half at 7.88 Å and all at 8.25 Å", "energy_meV_per_magnetic_atom": 0.0}, {"order": "parallel spins", "energy_meV_per_magnetic_atom": 0}, {"order": "spins opposed in all of the U–U pairs at 4.45 Å, none at 7.88 Å and all at 8.25 Å", "energy_meV_per_magnetic_atom": 10.2}]}, "ground_state": {"method": "r²SCAN+rVV10", "program": "dft", "energy_above_hull_meV_per_atom": 11}, "notes_on_the_results": {"notes": ["By their coarse meshes of k-points, the list's energies can be several meV off.", "The magnetic order is undecided, since the lowest states are too close to rank with confidence. One of them has opposed spins and no net moment, and the values are for another.", "No state is clearly lower than this one, of those found from 13 collinear starts. The list's distances and energies, per U, are from rougher runs with fewer k-points, on the structure relaxed from parallel spins. With the full k-points, and relaxed only where that promised a gain, the best other state lies 0.1 meV per U lower. That is so slight that parallel spins are shown by convention. In the rougher runs, an opposed order at +0.1 meV per U has a gap in r²SCAN+rVV10 that is 0.11 eV wider than parallel spins'. The list leaves out further states, from 0.0 up."]}}